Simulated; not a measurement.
{"material": "amorphous Si₈₂Ge₁₀Ca₈ oxide", "nominal_atomic_percent": {"Ca": 2.74, "Ge": 3.42, "O": 65.75, "Si": 28.08}, "how_its_cells_were_made": "The learned potential PET-MAD-S 1.6 cooled 6 melts of about 100 atoms (starting temperature 3900 to 4400 K) at 87 to 96 K/ps, with its pressure corrected to DFT's, to 45% of their starting temperature, and then to 300 K in a few ps. VASP, in r²SCAN+rVV10 without spin, then relaxed each glass's atoms and volume at 0 K. Springs kept the hot anions from pairing. So fast a quench leaves more disorder than a real glass has, and the composition may really crystallise or unmix.", "cell": "Number 6 of 6. One cell's values scatter about the glass's.", "atoms_in_the_cell": {"Ca": 3, "Ge": 3, "O": 65, "Si": 28}, "structure": {"method": "A learned potential's quench, last relaxed in r²SCAN+rVV10 by our DFT code.", "cubic_cell_side_angstrom": 11.168, "positions_angstrom": {"Ca": [[0.33, 5.62, 2.7], [3.66, 9.96, 8.77], [2.77, 7.8, 0.16]], "Ge": [[8.75, 4.4, 5.57], [8.78, 9.19, 3.62], [10.66, 9.55, 6.05]], "O": [[4.28, 10.12, 3.87], [10.35, 8.87, 2.91], [9.78, 4.16, 9.02], [7.19, 8.69, 0.25], [0.71, 10.48, 5.18], [9.22, 0.79, 9.3], [9.55, 2.7, 0.01], [0.89, 5.81, 7.42], [5.1, 4.57, 9.15], [2.08, 3.52, 7.08], [9.65, 9.66, 0.39], [8.36, 9.49, 9.22], [7.5, 5.29, 4.74], [4.69, 8.64, 10.19], [1.27, 1.48, 8.63], [4.0, 1.54, 3.16], [5.83, 0.21, 2.02], [2.85, 7.51, 7.97], [3.35, 10.72, 1.51], [2.69, 5.44, 9.5], [10.28, 10.33, 7.57], [0.93, 5.98, 4.73], [4.95, 7.52, 1.25], [7.68, 0.79, 0.27], [4.62, 3.05, 6.92], [7.59, 2.78, 9.47], [8.04, 1.77, 2.6], [6.46, 9.73, 5.24], [4.64, 0.7, 8.52], [4.07, 4.52, 0.4], [2.14, 6.01, 1.37], [2.2, 9.82, 10.47], [4.28, 8.38, 6.04], [3.22, 3.5, 4.74], [5.45, 6.85, 7.83], [0.8, 7.1, 9.7], [8.07, 10.33, 2.53], [8.29, 3.39, 6.92], [5.47, 0.76, 6.03], [0.2, 7.74, 0.87], [1.53, 1.57, 3.8], [3.72, 5.57, 6.36], [4.26, 5.48, 2.82], [1.78, 1.17, 0.09], [9.13, 9.72, 5.23], [3.21, 2.84, 9.76], [9.33, 3.19, 4.46], [9.39, 5.7, 2.84], [7.5, 5.29, 8.44], [0.36, 1.71, 6.14], [6.29, 6.55, 10.34], [10.6, 5.3, 0.09], [9.34, 7.39, 10.36], [7.8, 0.97, 5.0], [2.91, 1.08, 6.6], [0.81, 10.3, 1.48], [9.85, 5.6, 6.16], [6.77, 6.02, 2.35], [11.15, 7.94, 6.33], [7.94, 7.73, 3.83], [7.65, 11.02, 7.32], [2.44, 3.58, 2.33], [0.78, 3.39, 10.38], [5.28, 7.69, 3.83], [10.2, 0.87, 3.92]], "Si": [[8.88, 10.72, 8.31], [6.08, 5.83, 8.93], [4.47, 1.42, 7.13], [10.78, 6.84, 10.79], [5.33, 6.66, 2.6], [1.77, 6.41, 8.58], [8.47, 1.74, 10.39], [2.8, 2.54, 3.54], [5.8, 7.92, 11.05], [10.43, 3.87, 10.47], [2.05, 10.81, 0.54], [8.6, 8.82, 10.64], [10.82, 9.2, 1.41], [1.63, 1.95, 7.12], [1.76, 2.18, 10.01], [3.44, 3.96, 6.27], [7.4, 0.48, 1.85], [4.36, 0.05, 2.67], [0.42, 0.86, 4.74], [6.88, 0.02, 5.91], [8.82, 1.73, 4.02], [8.27, 3.88, 8.46], [3.21, 4.9, 1.73], [0.14, 6.31, 6.04], [4.1, 7.03, 6.96], [3.77, 4.32, 10.0], [8.01, 6.14, 3.41], [5.09, 9.0, 4.74]]}}, "density": {"method": "The volume that VASP's r²SCAN+rVV10 gave after the learned potential's quench.", "known_error": "It was 4% from the measured density (root mean square) in 45 oxide glasses and dense films.", "g_per_cm3": 2.58}, "thermal_conductivity": {"method": "Calculated by the harmonic theory of Allen and Feldman, in r²SCAN+rVV10 without spin, by our plane-wave PAW DFT code. That relaxed the cell's atoms again at its volume, to 0.003 eV/Å, and found its force constants by perturbation theory, at 500 eV and Γ. They were interpolated to 4×4×4 wavevectors, with the long-ranged forces of the Born charges. A mode's diffusivity sums its couplings to the others by the heat flux, and we gave that sum's delta function a Gaussian's standard deviation of 1.5 meV, which is four spacings of the lower half of the modes. The modes have Bose–Einstein statistics, and the structure is frozen at every temperature. Anharmonicity, the long free paths of sound waves, any electrons' heat and a film's interfaces are left out.", "known_error": "It usually reads low, and it failed its check on films. For about 55 bulk oxide glasses at room temperature, it gave a median 0.8 of the measured value, and 0.65 to 1.1 for eight in ten. About a quarter of those were measured as diffusivities, which we multiplied by our own heat capacities. For 19 oxide and nitride films the median was 0.8 too, but that range was 0.5 to 1.6, and it predicted the changes between one laboratory's films no better than assuming none. In–Zn and In–Ga–Zn oxides read 0.45 to 0.75, and no oxide of Hf or Zr could be checked. Other temperatures are nearly unchecked, and the cold values can be much lower still, as Si₃N₄'s was at 100 K.", "at_300_k_w_per_m_k": 0.944, "along_x_y_and_z_at_300_k_w_per_m_k": [0.983, 0.925, 0.925], "by_temperature_w_per_m_k": {"100 K": 0.487, "150 K": 0.668, "200 K": 0.791, "250 K": 0.879, "300 K": 0.944, "400 K": 1.03, "500 K": 1.09, "600 K": 1.13}}, "dielectric_response": {"method": "Perturbation theory in r²SCAN+rVV10 by our DFT code, on a shifted 2×2×2 mesh, with the ions' part from the harmonic modes at Γ. One soft mode can dominate that part in a cell.", "known_error": "These weren't themselves checked against measurements. In 356 oxide cells both constants were a median 2% above those of a method in VASP, whose static constant erred by about 25% against measured oxides. That one was 1.6 to 1.8 times too high for five of nine films with much La or Zr, and only 0.4 to 0.6 of the four highest measured constants, those of Nb₂O₅, SrTa₂O₆, LaLuO₃ and a bismuth borate.", "electronic_dielectric_constant": 2.34, "static_dielectric_constant": 6.84, "mean_born_charges_e": {"Ca": 2.33, "Ge": 3.24, "O": -1.66, "Si": 3.26}}, "run_times": ["r²SCAN+rVV10 relaxation, perturbation theory with a field and Allen–Feldman sums in our DFT code (99 atoms): 418 s on 16 vCPUs (AMD EPYC)."]}